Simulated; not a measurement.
{"formula": "Ba2IrPdAl4", "space_group": "Amm2", "property": "Bader charges", "method": {"name": "r²SCAN, with Bader's analysis of the density", "program": "our DFT code", "known_error": "In our tests on over 100 crystals, our DFT code's and VASP's mean charges of an element differed by 0.01 e in the median, and by about 0.3 e at most, in perchlorates, where our DFT code's match a calculation with all the electrons."}, "notes": ["Sites are numbered by element in the order of the structure's list, and are given only where an element's atoms differ by 0.05 e or more.", "A Bader charge is not an oxidation state: in a salt it's usually smaller, and in an alloy it also counts how the atoms share the space.", "Our own script averages the atoms' charges, and gives any maximum of the density on a bond between two like atoms of a non-metal or metalloid to those atoms.", "Electrons between the atoms, as in an electride, count as an atom's unless the density has a maximum there.", "The values leave out spin–orbit coupling."], "structure": {"cell": {"a": 7.377, "b": 4.292, "c": 12.309}, "sites": [["Ba", "2a", 0, 0, 0], ["Ba", "2b", 0.5, 0, 0.0817], ["Ir", "2a", 0, 0, 0.2583], ["Pd", "2b", 0.5, 0, 0.8203], ["Al", "4c", 0.1815, 0, 0.7346], ["Al", "4c", 0.3088, 0, 0.3478]], "relaxed_in": "r²SCAN", "starting_structure": "a calculated one from the Open Quantum Materials Database"}, "values": {"mean_charges_e": {"Ba": 1.18, "Ir": -4.16, "Pd": -2.88, "Al": 1.17}, "charges_of_unlike_sites_e": {"Al1": 1.29, "Al2": 1.05}, "mean_basin_volumes_Å3": {"Ba": 29.2, "Ir": 41.0, "Pd": 33.9, "Al": 15.4}}, "ground_state": {"method": "r²SCAN", "program": "our DFT code", "energy_above_hull_meV_per_atom": 1, "magnetic_order": "none"}, "run_times": {"this_property": ["Our DFT code, r²SCAN single point with Bader charges (8 atoms, 480 k-points): 38 s on 4 vCPUs (AMD EPYC)."]}}